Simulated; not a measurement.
{"formula": "Na2HgSnTe4", "space_group": "C2", "property": "relaxed structure and formation energy", "method": {"name": "r²SCAN+rVV10", "program": "dft", "known_error": "On compounds with a large volume per atom in our tests, it missed measured formation enthalpies by 0.06 eV per atom and volumes by 1.7% on average. Its competing phases and elements may have used any of our builds. Put on one zero, their energies agreed within 0.13 meV per atom in nine of ten, but about one magnetic run in fifty ended in another state."}, "notes": ["The values with spin–orbit coupling rest on a further run, with no atom moved. All the others leave it out.", "The hull is built from a list of measured and predicted phases of these elements, in the same method. Most of those were relaxed by a learned potential and then loosely by DFT, which in a few left the potential's cell as it was.", "A label such as Na1 counts that element's sites, in the structure's order.", "The crystal's structure is within 0.1 Å of space group I-4.", "Our list of phases has no other structure of this formula, so none was compared.", "The gap in r²SCAN+rVV10 is typically 20 to 30% too narrow, by our tests.", "With spin–orbit coupling a gap in r²SCAN+rVV10 is usually too narrow, so it needn't be nearer the real one than the gap without."], "values": {"formation_energy_eV_per_atom": -0.512, "energy_above_hull_meV_per_atom": 44, "cohesive_energy_eV_per_atom": 2.57, "band_gap_eV": 1.27, "gap_is_direct": true, "least_direct_gap_eV": 1.27, "density_g_per_cm3": 4.88, "volume_Å3_per_atom": 37.27, "magnetic_order": "none", "formation_energy_with_spin_orbit_eV_per_atom": -0.514, "band_gap_with_spin_orbit_eV": 1.11, "least_direct_gap_with_spin_orbit_eV": 1.11, "dimensions_of_bonding": 3, "is_polar": false, "nearest_neighbours_Å": {"Sn–Te": 2.75, "Hg–Te": 2.82, "Na–Te": 3.04}, "neighbours": {"Na1": "4 Te at 3.04 Å [NaTe₄ tetrahedron, angles 102 to 127°]", "Na2": "4 Te at 3.15 Å [NaTe₄ tetrahedron, angles 102 to 126°]", "Hg": "4 Te at 2.82 Å [HgTe₄ tetrahedron, angles 104 to 122°]", "Sn": "4 Te at 2.75 Å [SnTe₄ tetrahedron, angles 106 to 117°]", "Te1": "1 Sn at 2.75 Å, 1 Hg at 2.82 Å and 2 Na at 3.04 and 3.15 Å", "Te2": "1 Sn at 2.75 Å, 1 Hg at 2.82 Å and 2 Na at 3.04 and 3.15 Å"}, "lowest_mixture_of_other_formulas": [{"formula": "Na4SnTe4", "space_group": "P2_12_12_1", "share_of_atoms": 0.463, "formation_energy_eV_per_atom": -0.844, "structure_is_from": "the Materials Project"}, {"formula": "HgTe", "space_group": "F-43m", "share_of_atoms": 0.25, "formation_energy_eV_per_atom": -0.161, "structure_is_from": "the Materials Project"}, {"formula": "NaSn4Te5", "space_group": "Immm", "share_of_atoms": 0.184, "formation_energy_eV_per_atom": -0.415, "structure_is_from": "Alexandria"}, {"formula": "NaTe3", "space_group": "P-3c1", "share_of_atoms": 0.103, "formation_energy_eV_per_atom": -0.471, "structure_is_from": "the Materials Project"}], "energy_above_that_mixture_meV_per_atom": 44}, "structure": {"cell": {"a": 10.285, "b": 11.237, "c": 7.289, "beta": 134.94}, "sites": [["Na", "2a", 0, 0, 0], ["Na", "2b", 0, 0.7493, 0.5], ["Hg", "2a", 0, 0.4979, 0], ["Sn", "2b", 0, 0.2484, 0.5], ["Te", "4c", 0.2162, 0.3757, 0.9555], ["Te", "4c", 0.2406, 0.1207, 0.5247]], "relaxed_in": "r²SCAN+rVV10", "before_relaxation": {"source": "a calculated one, made by putting other elements into a structure from the Materials Project or the Crystallography Open Database and relaxing it with the learned potential PET-OMat", "space_group": "C2", "cell": {"a": 10.118, "b": 12.372, "c": 7.167, "beta": 134.44}, "sites": [["Na", "2a", 0, 0, 0], ["Na", "2b", 0, 0.7508, 0.5], ["Hg", "2a", 0, 0.4973, 0], ["Sn", "2b", 0, 0.247, 0.5], ["Te", "4c", 0.2157, 0.3725, 0.9546], ["Te", "4c", 0.2426, 0.1214, 0.5263]]}}, "notes_on_the_results": {"notes": ["DFT reaches this structure both by itself and after a learned potential has taken the relaxation's first steps. No distortion of lower symmetry was looked for, except any that an order of spins or orbitals brings, so the crystal may be unstable against one.", "Through its 4 Te, each Na shares corners with 4 Na (Na–Te–Na 96°), 4 Hg and 4 Sn. Through its 4 Te, Hg shares corners with 8 Na and 4 Sn. Through its 4 Te, Sn shares corners with 8 Na and 4 Hg.", "The formation energy is relative to bcc Na, solid Hg, grey Sn and trigonal Te.", "No moments survive from a start with parallel spins.", "The band gap is direct, at Γ."]}, "run_times": {"relaxation_and_ground_state": ["The learned potential PET-MAD, first guess at the structure, which DFT may not use (8 atoms): 14 s on 4 vCPUs (AMD EPYC).", "r²SCAN+rVV10 single point, 3 runs (8 atoms): from 7 s (3×3×3 k-mesh) to 24 s (36 k-points, spin-polarised) on 4 vCPUs, summing to 44 s.", "r²SCAN+rVV10 relaxation, 4 runs (8 atoms): from 8 s (3×3×3 k-mesh, 2 steps) to 94 s (5×5×5 k-mesh, 4 steps) on 4 vCPUs, summing to 3.4 min.", "r²SCAN+rVV10 single point with band energies, 2 runs (8 atoms, 36 k-points): 19 s (bands at 86 k-points) and 28 s (bands at 6 k-points) on 4 vCPUs (AMD EPYC).", "r²SCAN+rVV10+SOC single point with band energies, 2 runs (8 atoms, 3×3×3 k-mesh): 23 s (bands at 7 k-points) and 45 s (with a search for the band edges over many further k-points) on 4 vCPUs (Intel Xeon).", "Together these used 25 vCPU-minutes."]}}